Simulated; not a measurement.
{"formula": "Sr2MnGaO5", "space_group": "Ima2", "property": "Bader charges", "method": {"name": "r²SCAN+U (U = 1.7 eV on Mn), with Bader's analysis of the density", "program": "our DFT code", "known_error": "In our tests on over 100 crystals, our DFT code's and VASP's mean charges of an element differed by 0.01 e in the median, and by about 0.3 e at most, in perchlorates, where our DFT code's match a calculation with all the electrons."}, "notes": ["Sites are numbered by element in the order of the structure's list, and are given only where an element's atoms differ by 0.05 e or more.", "A Bader charge is not an oxidation state: in a salt it's usually smaller, and in an alloy it also counts how the atoms share the space.", "Our own script averages the atoms' charges, and gives any maximum of the density on a bond between two like atoms of a non-metal or metalloid to those atoms.", "The remaining notes are on the crystal's structure and ground state.", "In our tests on oxides, the gap in r²SCAN with a U missed measured ones by 0.5 eV on average, and was about as often too wide as too narrow.", "r²SCAN+U can choose the wrong magnetic order, or give one to a crystal that really has none."], "caution": "The crystal's structure or ground state is in some doubt; see the notes after the results.", "structure": {"cell": {"a": 16.33, "b": 5.498, "c": 5.355}, "sites": [["Sr", "8c", 0.1122, 0.0134, 0], ["Mn", "4a", 0, 0, 0.5027], ["Ga", "4b", 0.25, 0.5695, 0.9601], ["O", "4b", 0.25, 0.6223, 0.6119], ["O", "8c", 0.0049, 0.7484, 0.7517], ["O", "8c", 0.1457, 0.0423, 0.5196]], "relaxed_in": "r²SCAN+U (U = 1.7 eV on Mn)", "starting_structure": "a measured one from the Crystallography Open Database"}, "values": {"mean_charges_e": {"Sr": 1.61, "Mn": 1.81, "Ga": 1.85, "O": -1.37}, "charges_of_unlike_sites_e": {"O1": -1.4, "O2": -1.32, "O3": -1.41}, "mean_basin_volumes_Å3": {"Sr": 15.8, "Mn": 8.1, "Ga": 9.7, "O": 14.2}}, "ground_state": {"method": "r²SCAN+U", "program": "our DFT code", "energy_above_hull_meV_per_atom": 0, "magnetic_order": "antiferromagnetic"}, "notes_on_the_results": {"notes": ["The remaining notes are on the crystal's structure and ground state.", "Against the structure on which the magnetic orders were first compared, the lowest one's relaxation strains the crystal by up to 2.2% and shifts atoms by up to 0.06 Å."]}, "run_times": {"this_property": ["Our DFT code, r²SCAN+U single point with Bader charges (18 atoms, 147 k-points, spin-polarised): 22 s on 16 vCPUs (AMD EPYC)."]}}